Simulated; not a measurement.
{"formula": "CsSmCdTe3", "space_group": "Cmcm", "property": "electric field gradients and quadrupole couplings", "method": {"name": "r²SCAN+rVV10", "program": "our DFT code", "known_error": "In our tests on 74 crystals, 83 quadrupole couplings of various elements lay typically 10% from the measured ones, and within 25% four times in five, though small ones can be far off."}, "notes": ["The gradients are for atoms at rest. Vzz is the tensor's principal value of largest size. A coupling is the size of eQVzz/h, for the isotope's tabulated quadrupole moment Q (Stone, IAEA, INDC(NDS)-0833, 2021). A site's number counts its element's sites in the structure's order.", "Spin–orbit coupling is left out, which can move the gradients at and beside Te. In our tests it moved some heavy elements' by next to nothing, and Bi's in Bi₂Se₃ by over half.", "Any hyperfine field from the 4f moments of Sm is left out.", "The remaining notes are on the crystal's structure and ground state.", "Sm is calculated as trivalent, with its 4f electrons held in the core, so their moment and levels are left out. Its PAW file is pslibrary's, regenerated with an added f projector that was set by agreement with VASP.", "Sm's empty 4f level may really lie below the conduction band, and narrow the gap.", "The gap in r²SCAN+rVV10 is typically 20 to 30% too narrow, by our tests.", "With spin–orbit coupling a gap in r²SCAN+rVV10 is usually too narrow, so it needn't be nearer the real one than the gap without.", "The ground state's values with spin–orbit coupling are our DFT code's without it, plus the changes that VASP finds in r²SCAN, since our DFT code can't add it with our PAW files that hold 4f electrons in the core."], "caution": "Some of these results are doubtful; see the notes after them.", "values": {"sites": {"Cs": {"Vzz_1e21_V_per_m2": 2.52, "asymmetry": 0.28, "Vzz_axis": "along a", "isotope": "133Cs", "quadrupole_coupling_size_MHz": 0.209, "highest_NQR_line_MHz": 0.044}, "Sm": {"Vzz_1e21_V_per_m2": null}, "Cd": {"Vzz_1e21_V_per_m2": -5.17, "asymmetry": 0.38}, "Te1": {"Vzz_1e21_V_per_m2": -13.7, "asymmetry": 0.95}, "Te2": {"Vzz_1e21_V_per_m2": 25.0, "asymmetry": 0.07}}}, "structure": {"cell": {"a": 4.546, "b": 16.725, "c": 11.901}, "sites": [["Cs", "4c", 0, 0.2521, 0.25], ["Sm", "4a", 0, 0, 0], ["Cd", "4c", 0, 0.5403, 0.25], ["Te", "4c", 0, 0.9352, 0.25], ["Te", "8f", 0, 0.3734, 0.5489]], "relaxed_in": "r²SCAN+rVV10", "starting_structure": "a measured one from the Crystallography Open Database"}, "ground_state": {"method": "r²SCAN+rVV10", "program": "our DFT code", "energy_above_hull_meV_per_atom": 0, "magnetic_order_without_4f_moments": "none"}, "notes_on_the_results": {"notes": ["In 10²¹ V/m², Vzz comes out as +5.87 (asymmetry 0.12) at Sm. That isn't given as a value, since the 4f electrons are frozen as a round shell, which leaves out their own gradient.", "Where the asymmetry is near 1, Vzz's sign and axis say little.", "The remaining notes are on the crystal's structure and ground state.", "The ground state's band edges weren't searched for again with spin–orbit coupling, so its gap with that may be too wide."]}, "run_times": {"this_property": ["Our DFT code, r²SCAN+rVV10 single point with electric field gradients (12 atoms, 96 k-points): 34 s on 4 vCPUs (AMD EPYC)."]}}